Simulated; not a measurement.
{"formula": "LaGaO3", "space_group": "I4/mcm", "property": "elastic stiffness", "method": {"name": "r²SCAN, from the stresses under small strains with the atoms relaxed, at 0 K", "program": "dft", "known_error": "In our tests of r²SCAN on semiconductors and insulators without moments, the bulk modulus was typically 6% from the measured one (167 crystals), and the shear modulus 4%, mostly too high (57)."}, "notes": ["The remaining notes are on the crystal's structure and ground state.", "The gap in r²SCAN is typically 20 to 30% too narrow, by our tests."], "caution": "Some of these results are doubtful; see the notes after them.", "values": {"bulk_modulus_GPa": null, "shear_modulus_GPa": null, "young_modulus_GPa": null, "poisson_ratio": null, "elastically_stable": null, "elastic_constants_GPa": null, "density_g_per_cm3": 7.26}, "measured": ["Measured on LaGaO3 (perovskite, Pnma): density 7.208 g/cm³ (from unit-cell volume)."], "structure": {"cell": {"a": 5.471, "c": 7.847}, "sites": [["La", "4b", 0, 0.5, 0.25], ["Ga", "4c", 0, 0, 0], ["O", "4a", 0, 0, 0.25], ["O", "8h", 0.1996, 0.6996, 0]], "relaxed_in": "r²SCAN", "starting_structure": "a calculated one from the Open Quantum Materials Database"}, "ground_state": {"method": "r²SCAN", "program": "dft", "energy_above_hull_meV_per_atom": 6, "magnetic_order": "none"}, "notes_on_the_results": {"notes": ["A strain of about 1% moves atoms by up to 0.31 Å, and that cell ends about 4 meV per atom below the relaxed crystal. So the crystal is unstable, or only a small barrier keeps it from a lower structure, and there are no reliable elastic constants. Atoms of the site O1, counting that element's sites in the structure's order, move furthest, one of them roughly along b, under the strain ε₂ = +1%, ε₅ = −1.5% (x along a and y in the plane of a and b).", "A linear fit to the stresses all the same gives, in GPa, C₁₁ = 303, C₁₂ = 101, C₁₃ = 143, C₃₃ = 344, C₄₄ = 12.6, C₆₆ = 80.2 (atoms relaxed under strains of about 1%, x along a and y in the plane of a and b). Hill's mean of those gives a bulk modulus of 190 GPa and a shear modulus of 42.3 GPa. These numbers may be far off, and don't count as results.", "That fit includes the lower structure's stress, so its numbers aren't this crystal's.", "The remaining notes are on the crystal's structure and ground state.", "The crystal lies 6 meV per atom above another structure of this formula, a measured one (COD 1526869) in space group Pnma."]}, "run_times": {"this_property": ["r²SCAN relaxation in a fixed cell for the elastic constants, 2 runs (10 atoms, 144 k-points): 12 s (6 steps) and 14 s (7 steps) on 16 vCPUs (AMD EPYC).", "r²SCAN relaxation in a fixed cell for the elastic constants, 2 runs (10 atoms, 144 k-points, 4 steps): 16 to 32 s each on 4 vCPUs (AMD EPYC).", "Together these used 10 vCPU-minutes."]}}